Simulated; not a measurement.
{"formula": "Sr2InAlSe5", "space_group": "Cmc2_1", "property": "band gap", "method": {"name": "HSE06, without phonons or spin–orbit coupling, but for the values that name the coupling", "program": "dft", "known_error": "In our tests on 150 semiconductors to which it gave 1 to 4 eV, HSE06 missed the measured gap by 0.3 eV on average, and was up to about 1 eV too narrow in ionic ones."}, "notes": ["In our tests on 16 gaps under 4 eV, HSE06 with the coupling was 0.2 eV narrower than measured on average, and it can be 1 eV narrower in an ionic crystal."], "values": {"band_gap_eV": 2.18, "gap_type": "direct", "valence_top_at": "Γ", "conduction_bottom_at": "Γ", "least_direct_gap_eV": 2.18, "band_gap_with_spin_orbit_eV": 2.08}, "structure": {"cell": {"a": 4.02, "b": 18.739, "c": 12.497}, "sites": [["Sr", "4a", 0, 0.1129, 0], ["Sr", "4a", 0, 0.121, 0.3714], ["In", "4a", 0, 0.2202, 0.6518], ["Al", "4a", 0, 0.437, 0.2374], ["Se", "4a", 0, 0.0467, 0.6304], ["Se", "4a", 0, 0.2837, 1.005], ["Se", "4a", 0, 0.3147, 0.3003], ["Se", "4a", 0, 0.3581, 0.6825], ["Se", "4a", 0, 0.4971, 0.4015]], "relaxed_in": "r²SCAN+rVV10", "starting_structure": "a calculated one from the Alexandria database"}, "ground_state": {"method": "r²SCAN+rVV10", "program": "dft", "energy_above_hull_meV_per_atom": 21, "band_gap_eV": 1.78, "magnetic_order": "none"}, "notes_on_the_results": {"notes": ["The gap with spin–orbit coupling is HSE06's, less the 0.10 eV that the coupling takes from the gap in r²SCAN on this structure."]}, "run_times": {"this_property": ["HSE06 single point with band energies (18 atoms, 20 k-points, bands at 6 k-points): 42 s on 16 vCPUs (AMD EPYC).", "r²SCAN single point, 2 runs (18 atoms): 18 s (20 k-points) and 41 s (80 k-points) on 4 vCPUs (AMD EPYC).", "r²SCAN single point with band energies (18 atoms, 20 k-points, bands at 48 k-points): 18 s on 16 vCPUs (AMD EPYC).", "r²SCAN single point with band energies, 2 runs (18 atoms, 20 k-points, bands at 10 k-points): 30 to 36 s each on 4 vCPUs (AMD EPYC).", "r²SCAN+SOC single point with band energies (18 atoms, 20 k-points, with a search for the band edges over many further k-points): 3.9 min on 16 vCPUs (AMD EPYC).", "Together these used 86 vCPU-minutes.", "Of these, the runs added for a study of the band edges with spin–orbit coupling (methods run: r²SCAN, r²SCAN+SOC) used 75 vCPU-minutes.", "A calculation may also rest on runs that weren't added for it."]}}